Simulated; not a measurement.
{"material": "amorphous SiO₂/largely crystalline HfO₂ with an oxide layer of 50% Be and 50% Nb", "family": "dipole layers between amorphous silica and largely crystalline hafnia", "design": {"dopant": "Nb", "codopant": "Be", "share": 50}, "added_cations_1e14_per_cm2": {"Be": 3.63, "Nb": 3.63}, "method": "Learned potentials made this structure. NEP89 quenched the two films, and PET-MAD relaxed them, and then, with every mass set to 25 u, melted the middle of the stack at 5000 K, held it at 3200 K for 4.5 ps, cooled it to 1400 K in 9 ps and then to 100 K, and relaxed it. r²SCAN at 500 eV (PAW, Γ point, dipole correction) then relaxed it for up to 12 steps, towards 0.12 eV/Å. Atoms tagged 0 stayed where the potentials put them, and those tagged 2 moved as one body. The undoped stacks' and crystalline oxides' values were calculated beforehand in the DFT code, with the same PAW files. A threshold shift is the vacuum step of a blank, which is the same stack with a layer of HfO₂, less this stack's.", "check_against_measurements": "This method missed its check: for six elements, differences between mean shifts were 0.32 V off, where 0.25 was allowed and predicting no change gives 0.44. That supports a large change's direction, and not its size. The other quantities are unchecked. No measured shift was compared for Be. No measured shift was compared for Nb.", "limits": "There is no silicon channel, gate metal or fixed charge, and the layer was put at the interface by hand. The potentials have no explicit long-range electrostatics. PET-MAD's energies favour large dipoles more than r²SCAN's do, so it probably exaggerates differences between layers. The slab's free faces can set its gap. The melt's height is fixed by an assumed volume for each oxide, which the added thickness mostly repeats.", "note": "This is one small glass. Its step scatters from glass to glass by 0.6 to 1.2 V, depending on the layer, so only the mean of many is a prediction. A state's shares are as the DFT code divides it among the atoms, and another division would give other shares.", "zero_of_the_shifts": "The blank only adds HfO₂ to HfO₂, which should shift nothing, yet its vacuum step lies 0.26 ± 0.05 V from that of the stack with no layer, for an unknown cause. So the zero of these shifts is unsure by about that much, and those from the blank were mostly more negative than the measured ones. This layer's mean shift is negative from the blank and positive from the stack with no layer, so the calculation doesn't show which way it moves a threshold.", "threshold_shift_of_all_cells_V": {"mean": -0.103, "standard_error": 0.074, "cells": 126, "mean_from_the_stack_with_no_layer": 0.166}, "r2SCAN": {"vacuum_step_hafnia_less_silica_eV": -1.167, "slab_gap_eV": 3.24, "highest_filled_state_shares": {"O": 0.95, "Si": 0.0, "Hf": 0.05, "Be": 0.0, "Nb": 0.0}, "lowest_empty_state_shares": {"O": 0.31, "Si": 0.0, "Hf": 0.05, "Be": 0.0, "Nb": 0.63}, "threshold_shift_V": 0.393, "largest_force_left_eV_per_angstrom": 0.048, "dopants": {"Be": {"effective_coordination_number": 2.91, "oxygen_bond_angstrom": 1.558, "share_of_its_oxygens_on_Si": 0.3, "share_of_its_oxygens_on_Hf": 0.6}, "Nb": {"effective_coordination_number": 4.87, "oxygen_bond_angstrom": 1.929, "share_of_its_oxygens_on_Si": 0.2, "share_of_its_oxygens_on_Hf": 0.75}}, "Si_O_Si_bridges": 43, "oxygens_on_one_Si": 10, "O_O_bonds": 0}, "structure_from_the_learned_potentials": {"cell_angstrom": [10.5, 10.5, 29.0], "elements": "O O O O O O Si O O O O Si O Si O O O O O O Si Si O O O Si O O Si Si O O Si O O O Si Si O O O Si O Si O Si O O O O O Si Si Si O O Si Si O Si O Si O Si O O O Si O O O Si O O O Hf O O O Hf Hf Hf O O O Hf Hf O O O O O O O O O O O Hf O O Hf O Hf O Hf O O Hf Hf O O Hf O O Hf Hf Hf O O O O O Hf Hf Hf O O O O O O Hf O O O Hf Hf O O Hf Hf O O O Be Be O Nb Be O O O O Be O O O O O Nb Nb O O O Nb", "tags": "1000110101101101010001000110101111010011010010111001100011011011001000101211222212112122121222211111122121122121211221122221211112122112111222121111111111111111111111", "positions_angstrom": [[0.588, 5.299, 16.32], [0.661, 9.747, 8.28], [6.392, 0.08, 6.015], [7.056, 6.276, 7.904], [9.249, 1.646, 11.892], [6.881, 2.675, 11.592], [3.548, 4.322, 8.526], [0.687, 0.558, 13.195], [1.014, 5.761, 5.657], [2.374, 8.746, 10.381], [8.837, 7.187, 12.618], [2.032, 4.522, 5.956], [4.077, 6.99, 11.575], [6.603, 9.412, 10.042], [0.21, 8.219, 6.162], [8.592, 2.126, 9.546], [8.786, 9.761, 7.004], [3.511, 5.388, 9.708], [6.623, 9.384, 8.429], [3.448, 2.837, 9.174], [7.683, 5.137, 8.835], [6.255, 10.09, 15.265], [4.848, 4.446, 7.557], [6.923, 8.059, 6.079], [3.56, 4.6, 5.304], [10.254, 6.223, 9.627], [4.841, 4.398, 11.756], [0.083, 6.417, 8.068], [1.673, 10.0, 9.563], [8.781, 2.547, 8.029], [7.644, 8.288, 10.549], [2.391, 5.064, 12.175], [3.769, 8.55, 11.228], [2.542, 2.957, 15.399], [0.452, 0.403, 5.901], [1.1, 2.8, 11.735], [10.4, 6.648, 6.458], [6.131, 1.59, 6.582], [0.66, 5.052, 10.286], [9.507, 9.541, 12.022], [1.228, 3.154, 5.507], [0.982, 4.404, 11.743], [7.602, 1.926, 7.141], [0.953, 1.858, 6.468], [10.261, 7.643, 10.407], [5.069, 4.354, 5.95], [8.735, 5.744, 9.877], [5.083, 9.154, 10.524], [10.331, 4.829, 12.811], [2.431, 1.623, 7.077], [10.278, 2.245, 7.522], [0.347, 1.365, 11.819], [7.948, 1.649, 10.948], [3.51, 1.493, 8.269], [5.62, 2.829, 5.63], [5.017, 1.381, 7.736], [9.029, 8.154, 11.366], [6.381, 4.182, 11.342], [8.871, 6.285, 5.972], [3.706, 5.451, 11.312], [0.867, 0.506, 10.539], [7.275, 6.494, 6.313], [6.536, 4.456, 9.744], [10.396, 9.621, 13.396], [2.263, 4.556, 7.568], [8.531, 4.134, 7.897], [7.129, 0.302, 10.666], [10.399, 9.663, 6.834], [6.222, 5.468, 5.558], [3.064, 0.186, 9.079], [0.964, 8.429, 13.477], [7.186, 9.444, 6.894], [0.42, 1.525, 20.046], [4.021, 10.211, 23.684], [7.05, 0.956, 14.94], [9.438, 8.084, 19.559], [9.257, 2.564, 21.682], [7.517, 7.771, 23.638], [7.523, 10.213, 23.687], [5.768, 3.812, 23.266], [5.747, 2.494, 19.529], [7.52, 1.153, 22.161], [7.537, 1.21, 19.995], [7.21, 9.402, 16.478], [4.018, 2.518, 23.634], [2.173, 2.35, 19.472], [4.023, 6.398, 22.16], [9.27, 0.034, 21.873], [2.166, 6.652, 17.955], [4.017, 4.961, 23.692], [5.49, 9.42, 18.609], [2.263, 2.558, 21.681], [0.523, 4.958, 23.696], [9.265, 7.812, 21.681], [5.772, 0.035, 21.869], [4.721, 3.751, 18.377], [8.482, 4.361, 16.795], [0.719, 8.218, 16.366], [0.754, 5.121, 18.444], [7.614, 9.095, 19.736], [9.934, 2.345, 15.354], [5.772, 9.063, 23.259], [5.766, 2.561, 21.678], [2.124, 6.665, 15.997], [7.518, 4.963, 23.696], [9.206, 2.501, 19.378], [0.59, 9.099, 19.754], [0.513, 2.516, 23.637], [9.267, 3.813, 23.271], [5.88, 7.668, 19.513], [5.772, 5.282, 21.876], [9.609, 4.448, 19.315], [7.52, 6.401, 22.166], [4.03, 7.062, 20.02], [5.935, 1.244, 17.953], [2.274, 9.06, 23.259], [0.524, 6.395, 22.164], [9.173, 8.333, 16.171], [3.252, 7.889, 14.78], [2.279, 7.807, 21.674], [7.512, 2.52, 23.639], [4.027, 7.769, 23.632], [9.271, 5.286, 21.884], [2.174, 7.916, 19.551], [4.02, 1.149, 22.159], [7.892, 2.589, 15.722], [0.565, 6.574, 19.985], [3.966, 1.361, 19.984], [7.314, 3.684, 19.406], [0.528, 7.766, 23.631], [2.214, 4.257, 19.384], [2.271, 5.28, 21.874], [9.271, 9.064, 23.264], [0.595, 2.882, 17.9], [7.649, 6.594, 20.092], [0.521, 10.207, 23.69], [7.765, 5.367, 18.412], [4.143, 0.152, 17.7], [6.198, 6.47, 17.983], [2.268, 0.032, 21.87], [0.519, 1.148, 22.164], [2.269, 3.812, 23.266], [2.639, 9.312, 18.016], [5.772, 7.81, 21.674], [3.616, 5.294, 16.096], [1.438, 9.456, 16.973], [9.51, 5.358, 16.163], [9.191, 9.458, 17.907], [4.134, 3.58, 16.568], [2.417, 8.538, 13.628], [3.57, 9.147, 12.742], [4.754, 10.404, 15.89], [3.062, 1.903, 17.605], [9.413, 9.544, 14.672], [4.479, 8.62, 14.005], [1.268, 0.296, 16.297], [8.482, 1.546, 17.666], [9.27, 6.794, 17.871], [8.942, 6.443, 15.158], [5.927, 8.992, 14.149], [7.448, 10.378, 18.322], [1.058, 2.109, 16.168], [8.067, 3.906, 14.242], [5.752, 3.252, 15.854], [7.231, 5.253, 12.185], [8.667, 5.458, 13.412]]}, "structure_after_r2SCAN": {"cell_angstrom": [10.5, 10.5, 29.0], "elements": "O O O O O O Si O O O O Si O Si O O O O O O Si Si O O O Si O O Si Si O O Si O O O Si Si O O O Si O Si O Si O O O O O Si Si Si O O Si Si O Si O Si O Si O O O Si O O O Si O O O Hf O O O Hf Hf Hf O O O Hf Hf O O O O O O O O O O O Hf O O Hf O Hf O Hf O O Hf Hf O O Hf O O Hf Hf Hf O O O O O Hf Hf Hf O O O O O O Hf O O O Hf Hf O O Hf Hf O O O Be Be O Nb Be O O O O Be O O O O O Nb Nb O O O Nb", "tags": "1000110101101101010001000110101111010011010010111001100011011011001000101211222212112122121222211111122121122121211221122221211112122112111222121111111111111111111111", "positions_angstrom": [[0.786, 5.203, 16.37], [0.661, 9.747, 8.28], [6.392, 0.08, 6.015], [7.056, 6.276, 7.904], [9.238, 1.587, 11.898], [6.868, 2.636, 11.573], [3.548, 4.322, 8.526], [0.72, 0.533, 13.192], [1.014, 5.761, 5.657], [2.401, 8.768, 10.425], [8.834, 7.132, 12.661], [2.032, 4.522, 5.956], [4.045, 6.972, 11.609], [6.628, 9.378, 10.044], [0.21, 8.219, 6.162], [8.598, 2.122, 9.548], [8.786, 9.761, 7.004], [3.534, 5.389, 9.708], [6.623, 9.384, 8.429], [3.448, 2.837, 9.174], [7.683, 5.137, 8.835], [6.431, 10.002, 15.368], [4.848, 4.446, 7.557], [6.923, 8.059, 6.079], [3.56, 4.6, 5.304], [10.263, 6.2, 9.628], [4.868, 4.405, 11.773], [0.083, 6.417, 8.068], [1.68, 9.989, 9.567], [8.781, 2.547, 8.029], [7.688, 8.276, 10.562], [2.408, 4.999, 12.156], [3.794, 8.543, 11.269], [2.756, 2.866, 15.523], [0.452, 0.403, 5.901], [1.074, 2.766, 11.698], [10.4, 6.648, 6.458], [6.131, 1.59, 6.582], [0.674, 5.016, 10.254], [9.55, 9.474, 12.092], [1.228, 3.154, 5.507], [0.992, 4.368, 11.711], [7.602, 1.926, 7.141], [0.953, 1.858, 6.468], [10.284, 7.598, 10.448], [5.069, 4.354, 5.95], [8.743, 5.73, 9.876], [5.115, 9.093, 10.533], [10.365, 4.818, 12.791], [2.431, 1.623, 7.077], [10.278, 2.245, 7.522], [0.34, 1.325, 11.819], [7.948, 1.621, 10.939], [3.51, 1.493, 8.269], [5.62, 2.829, 5.63], [5.017, 1.381, 7.736], [9.052, 8.105, 11.413], [6.406, 4.16, 11.364], [8.871, 6.285, 5.972], [3.72, 5.432, 11.315], [0.845, 0.474, 10.532], [7.275, 6.494, 6.313], [6.548, 4.473, 9.771], [10.495, 9.567, 13.427], [2.263, 4.556, 7.568], [8.531, 4.134, 7.897], [7.132, 0.276, 10.657], [10.399, 9.663, 6.834], [6.222, 5.468, 5.558], [3.064, 0.186, 9.079], [1.088, 8.4, 13.466], [7.186, 9.444, 6.894], [0.657, 1.406, 20.145], [4.249, 10.066, 23.792], [7.239, 0.866, 15.05], [9.66, 7.95, 19.673], [9.485, 2.419, 21.79], [7.745, 7.626, 23.746], [7.751, 10.068, 23.795], [5.996, 3.667, 23.374], [5.968, 2.354, 19.639], [7.748, 1.008, 22.27], [7.772, 1.063, 20.101], [7.403, 9.302, 16.56], [4.246, 2.373, 23.742], [2.394, 2.266, 19.584], [4.251, 6.253, 22.269], [9.498, -0.111, 21.981], [2.33, 6.542, 18.048], [4.245, 4.816, 23.8], [5.718, 9.291, 18.693], [2.491, 2.413, 21.789], [0.751, 4.813, 23.804], [9.493, 7.667, 21.789], [6.0, -0.11, 21.977], [4.891, 3.612, 18.534], [8.717, 4.254, 16.885], [0.923, 8.122, 16.451], [0.915, 5.011, 18.524], [7.827, 8.965, 19.859], [10.155, 2.238, 15.457], [6.0, 8.918, 23.367], [5.994, 2.416, 21.786], [2.329, 6.549, 16.094], [7.746, 4.818, 23.804], [9.43, 2.368, 19.486], [0.806, 8.963, 19.854], [0.741, 2.371, 23.745], [9.495, 3.668, 23.379], [6.106, 7.549, 19.614], [6.0, 5.137, 21.985], [9.808, 4.316, 19.443], [7.748, 6.256, 22.274], [4.256, 6.94, 20.116], [6.149, 1.124, 18.069], [2.502, 8.915, 23.367], [0.752, 6.25, 22.272], [9.385, 8.236, 16.253], [3.384, 7.82, 14.824], [2.507, 7.662, 21.782], [7.74, 2.375, 23.747], [4.255, 7.624, 23.74], [9.499, 5.141, 21.992], [2.395, 7.776, 19.654], [4.248, 1.004, 22.267], [8.124, 2.482, 15.817], [0.783, 6.443, 20.094], [4.183, 1.212, 20.078], [7.525, 3.539, 19.458], [0.756, 7.621, 23.739], [2.376, 4.166, 19.488], [2.5, 5.135, 21.982], [9.499, 8.92, 23.372], [0.793, 2.771, 18.002], [7.868, 6.452, 20.196], [0.749, 10.062, 23.798], [7.985, 5.245, 18.511], [4.347, 0.043, 17.839], [6.436, 6.375, 18.075], [2.496, -0.113, 21.978], [0.747, 1.003, 22.272], [2.497, 3.667, 23.375], [2.856, 9.183, 18.119], [6.001, 7.666, 21.782], [3.829, 5.204, 16.249], [1.672, 9.338, 17.062], [9.707, 5.257, 16.212], [9.388, 9.317, 18.014], [4.344, 3.479, 16.703], [2.534, 8.476, 13.688], [3.673, 9.125, 12.801], [4.948, 10.33, 16.027], [3.25, 1.795, 17.711], [9.581, 9.455, 14.755], [4.598, 8.585, 14.064], [1.493, 0.189, 16.403], [8.691, 1.407, 17.772], [9.516, 6.65, 17.984], [9.111, 6.358, 15.242], [6.053, 8.93, 14.238], [7.66, 10.242, 18.428], [1.283, 2.001, 16.286], [8.245, 3.828, 14.343], [5.976, 3.162, 16.02], [7.282, 5.15, 12.273], [8.728, 5.406, 13.479]]}, "run_times": ["melt and quench of 2 cells with the learned potential PET-MAD, 64 runs (166 atoms): 3,505 to 8,430 s each on 4 vCPUs (AMD EPYC).", "r²SCAN relaxation, 128 runs (166 atoms): 115 to 928 s each on 16 vCPUs (AMD EPYC, Intel Xeon).", "HSE06 single point, 4 runs (166 atoms): 408 to 660 s each on 16 vCPUs (AMD EPYC, Intel Xeon)."]}